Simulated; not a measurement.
{"formula": "Ti2IrAu2", "space_group": "Cmmm", "property": "Mössbauer parameters", "of": {"nucleus": "197Au"}, "method": {"name": "r²SCAN", "program": "dft", "known_error": "Those of linear gold(I) were 11 to 38% too small, and those of square-planar gold(III) up to 1.9 mm/s off, most of all where the measured one is near zero. These runs use the DFT code's usual PAW data, as the ground state did."}, "notes": ["The hyperfine field rests on the calculated magnetic order, leaves out its orbital and dipolar parts, which can be as large, and isn't given as a value. It has hardly been tested at this nucleus, and may be several times off.", "Spin–orbit coupling is left out, which can move the gradients at and beside Ir and Au. In our tests it moved some heavy elements' by next to nothing, and Bi's in Bi₂Se₃ by over half.", "The gradients are those of the magnetic state, whose order, uneven filling of the orbitals or slight distortion can give a site a gradient or an asymmetry that the structure's symmetry forbids.", "The line was fitted to shifts from −1.47 to +2.45 mm/s, so one outside that range may be further off.", "The remaining notes are on the crystal's structure and ground state.", "r²SCAN can give a metal moments that are too large, or that the real one lacks, and can choose the wrong order."], "values": {"sites": {"Au": {"isomer_shift_mm_per_s": null, "quadrupole_splitting_mm_per_s": -0.68, "Vzz_1e21_V_per_m2": -6.19, "asymmetry": 0.5, "Vzz_axis": "along a (towards a neighbouring Au)", "contact_hyperfine_field_T": null}}}, "structure": {"cell": {"a": 2.895, "b": 19.839, "c": 2.891}, "sites": [["Ti", "4i", 0, 0.0882, 0], ["Ir", "2c", 0.5, 0, 0.5], ["Au", "4j", 0, 0.3128, 0.5]], "relaxed_in": "r²SCAN", "starting_structure": "a calculated one from the Alexandria database"}, "ground_state": {"method": "r²SCAN", "program": "dft", "energy_above_hull_meV_per_atom": 93, "magnetic_order": "antiferromagnetic"}, "notes_on_the_results": {"notes": ["The parameters are for atoms at rest. Velocities are for the γ ray of 77.3 keV. The splitting has the sign of eQVzz, for the ground level's tabulated quadrupole moment Q of +547 mb (Stone, IAEA, INDC(NDS)-0833, 2021).", "At Au the isomer shift comes out as +3.74 mm/s.", "At Au the calculation gives a contact hyperfine field of size 32.0 T.", "By Löwdin's projections in the DFT code, Au's d orbitals hold 9.67 electrons, and dxy + dx²−y² − (dxz + dyz)/2 − dz² is 0.00, with z along the axis of Vzz. These counts move charge from anions to cations, so they compare only between sites with like neighbours, and to about 0.03 electron. A positive imbalance makes Vzz more positive, but uneven p orbitals, which aren't counted, often outweigh it.", "The isomer shift is against a source in Pt, from the density at the nucleus by a straight line that is fitted to the measured shifts of 12 sites. It misses those by nearly a fifth of their range, so the shift isn't given as a value."]}, "run_times": {"this_property": ["r²SCAN single point with electric field gradients (10 atoms, 2,394 k-points, spin-polarised): 2.8 min on 16 vCPUs (Intel Xeon).", "r²SCAN single point with electric field gradients on a coarser k-mesh as a check (10 atoms, 1,156 k-points, spin-polarised): 91 s on 16 vCPUs (Intel Xeon).", "r²SCAN single point (10 atoms, 560 k-points, spin-polarised): 51 s on 16 vCPUs (Intel Xeon).", "Together these used 82 vCPU-minutes."]}}